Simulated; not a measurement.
{"formula": "KSbSe2", "space_group": "P-1", "property": "relaxed structure and ground state", "method": {"name": "r²SCAN", "program": "VASP 6.6.1", "in_general": "The crystal is relaxed with density functional theory in VASP, a plane-wave PAW code, using r²SCAN, a meta-GGA functional, with spin. DFT starts from a learned potential's guess (PET-MAD or PET-OMat) where that lies near the starting structure, and from the starting structure too where the guess goes far. A few collinear magnetic orders are tried wherever a moment survives, and the relaxation keeps the starting symmetry unless such an order lowers it. All this is at 0 K, for perfectly ordered crystals, without zero-point energy, spin–orbit coupling, a Hubbard U or long-range dispersion forces. VASP gives the energies, forces and stresses, and our own optimiser moves the atoms and the cell, with the stress corrected for the finite cutoff."}, "structure": {"cell": {"a": 6.535, "b": 6.52, "c": 12.51, "alpha": 98.15, "beta": 99.22, "gamma": 102.35}, "sites": [["K", "2i", 0.0559, 0.315, 0.15], ["K", "2i", 0.4232, 0.7339, 0.5915], ["Sb", "2i", 0.0773, 0.1984, 0.6462], ["Sb", "2i", 0.4946, 0.7768, 0.0897], ["Se", "2i", 0.0596, 0.2086, 0.4038], ["Se", "2i", 0.1041, 0.2165, 0.8764], ["Se", "2i", 0.4801, 0.8212, 0.866], ["Se", "2i", 0.4858, 0.2532, 0.673]], "relaxed_in": "r²SCAN", "starting_structure": "a measured one from the Crystallography Open Database", "before_relaxation": {"space_group": "P-1", "cell": {"a": 6.445, "b": 6.45, "c": 12.481, "alpha": 99.25, "beta": 99.44, "gamma": 103.16}, "sites": [["K", "2i", 0.0637, 0.3241, 0.1536], ["K", "2i", 0.4159, 0.7264, 0.5868], ["Sb", "2i", 0.0792, 0.1955, 0.6512], ["Sb", "2i", 0.4912, 0.7759, 0.086], ["Se", "2i", 0.0631, 0.2142, 0.4057], ["Se", "2i", 0.1036, 0.2157, 0.8792], ["Se", "2i", 0.4758, 0.8173, 0.8646], ["Se", "2i", 0.4909, 0.2526, 0.6762]]}}, "values": {"volume_Å3_per_atom": 31.58, "density_g_per_cm3": 4.19, "formation_energy_eV_per_atom": -0.819, "cohesive_energy_eV_per_atom": 2.93, "band_gap_eV": 1.74, "least_direct_gap_eV": 1.74, "magnetic_order": "none"}, "measured": ["Measured at an unlisted temperature: a = 6.445 Å, b = 6.450 Å, c = 12.481 Å, α = 99.25°, β = 99.44° and γ = 103.16° (Zeitschrift für Naturforschung B 32, 1346, 1977; COD 7221206). The relaxed volume is 3.6% larger. In the measured cell, the relaxed fractional coordinates put every atom within 0.08 Å of its measured place."], "notes_on_the_results": {"notes": ["Relaxed KSbSe₂: space group P-1, 16 atoms in the primitive cell, 31.58 Å³ per atom, 4.19 g/cm³", "Neighbours: K1 and K2 have 7 Se at 3.26 to 3.92 Å. Sb1 and Sb2 have 4 Se at 2.56 to 3.03 Å [SbSe₄, with angles of 87 to 178°]. Se1 has 2 Sb at 2.56 and 3.03 Å and 4 K (3 at 3.26 to 3.34 and 1 at 3.92 Å). Se2 and Se3 have 2 Sb at 2.56 to 2.84 Å (93° apart) and 3 K at 3.35 to 3.48 Å. Se4 has 2 Sb at 2.58 and 2.99 Å (90° apart) and 4 K at 3.31 to 3.78 Å. The shortest Sb–Sb distance is 3.91 Å, K–Sb 3.94 Å and K–K 3.95 Å.", "Formation energy: −0.819 eV per atom, from bcc K (space group Im-3m), rhombohedral Sb (space group R-3m) and trigonal Se (space group P3_121).", "Magnetism: no moments survive from a start with parallel spins.", "Band gap (r²SCAN): 1.74 eV, direct, at the zone-boundary point k = (0, 0.5, 0). Here k is in the reciprocal axes of the conventional cell."]}, "run_times": {"this_calculation": ["VASP, r²SCAN single point (16 atoms, 12 k-points, spin-polarised, light settings): 8.0 min on 4 vCPUs (AMD EPYC).", "VASP, r²SCAN single point (16 atoms, 40 k-points): 5.6 min on 16 vCPUs (AMD EPYC).", "The learned potential PET-OMat, finite-difference Hessian to precondition DFT's relaxation (16 atoms): 8 s on 4 vCPUs (AMD EPYC).", "VASP, r²SCAN relaxation (16 atoms, 12 k-points, 3 steps): 3.5 min on 16 vCPUs (AMD EPYC).", "VASP, r²SCAN single point with band energies (16 atoms, 24 k-points, bands at 195 k-points): 38 min on 16 vCPUs (AMD EPYC).", "Together these used 13 vCPU-hours."]}}